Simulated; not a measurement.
{"formula": "YRhTe", "space_group": "F-43m", "property": "Raman spectrum", "method": {"name": "harmonic modes at Γ, from force constants, Born charges and Raman tensors by perturbation theory in r²SCAN, with Placzek's formula for a powder's areas at 532 nm and 300 K, off resonance", "program": "The DFT code, with our own scripts for the modes, their symmetries and their areas", "known_error": "In our tests on 40 insulators, half of 110 measured Raman lines were met within 1.4%, and nine in ten within 7%."}, "notes": ["Strongest means of largest area. Widths aren't calculated, and a narrow line may stand taller.", "Only a few kinds of bond are examined in naming a mode's motion, so it may also stretch others.", "Stability away from Γ wasn't calculated.", "The values leave out spin–orbit coupling."], "caution": "Some of these results are doubtful; see the notes after them.", "values": {"lines_allowed_by_symmetry": 2, "strongest_line_cm-1": null, "strongest_line_percent_of_area": null, "strongest_line_efficiency_1e-9_per_cm_per_sr": null, "total_efficiency_1e-9_per_cm_per_sr": null, "lines": [{"frequency_cm-1": 136, "symmetry": "T2", "area_percent_of_strongest": null, "kinetic_energy_and_motion": "Rh 52%, Te 48%; stretches Rh–Te"}, {"frequency_cm-1": 184, "symmetry": "T2", "area_percent_of_strongest": null, "kinetic_energy_and_motion": "Y 72%, Rh 16%"}], "optical_modes_by_where_symmetry_allows_them": {"Raman and infrared": "2T2"}, "mean_electronic_permittivity": 14.96}, "structure": {"cell": {"a": 6.501}, "sites": [["Y", "4a", 0, 0, 0], ["Rh", "4c", 0.25, 0.25, 0.25], ["Te", "4b", 0.5, 0.5, 0.5]], "relaxed_in": "r²SCAN", "starting_structure": "a calculated one from the Alexandria database"}, "ground_state": {"method": "r²SCAN", "program": "dft", "energy_above_hull_meV_per_atom": 0, "magnetic_order": "none"}, "notes_on_the_results": {"notes": ["In r²SCAN the least direct gap is only 0.61 eV, under our limit of 0.7 eV, below which a response of third order depends strongly on the gap, and may not be converged. So the lines' areas are unsettled, and nothing that rests on them counts as a value.", "By the unsettled areas, the line of largest area, at 136 cm⁻¹ and of symmetry T2, has an efficiency of 89078 × 10⁻⁹ per cm and steradian, and 99% of the area of all the transverse lines. Together, they have 90399 × 10⁻⁹ per cm and steradian.", "With a least direct gap of only 0.61 eV in r²SCAN, the Raman strengths are rough, and in our test a gap of 1.2 eV gave ZnO the wrong strongest line. They grow fast as a gap narrows, so any error in the gap shows in them, and a laser of 2.33 eV that is near the real gap, or above it, gives other strengths, by resonance.", "Polar modes are given at their transverse frequencies, with only the Raman area that is scattered within about 15 cm⁻¹ of those. Their longitudinal and oblique waves scatter at other frequencies, up to 200 cm⁻¹, and are left out of the lines, the total and the shares.", "The remaining notes are on the crystal's structure and ground state.", "Without spin–orbit coupling, a narrow gap in r²SCAN of a compound of Sb, Te, Hg or Tl can be too wide as well as too narrow."]}, "run_times": {"this_property": ["r²SCAN DFPT Γ-point phonons, permittivity and Born charges with their ground state (3 atoms, 8×8×8 k-mesh, 14×14×14 k-mesh for the density and further k-points of its own for the field's response): 41 s on 4 vCPUs (AMD EPYC).", "r²SCAN DFPT Raman tensors and χ⁽²⁾ with their ground state (3 atoms, 5×5×5 k-mesh, 13×13×13 k-mesh for the density and further k-points of its own for the field's response): 87 s on 16 vCPUs (Intel Xeon).", "Together these used 26 vCPU-minutes."]}}